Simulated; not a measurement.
{"formula": "SrS", "space_group": "Fm-3m", "property": "the electronic and static permittivities, Born charges and optical vibrations at Γ", "method": {"name": "a repeat of the dielectric response, starting from the crystal as relaxed in r²SCAN+rVV10", "program": "VASP 6.6.1", "run_in": "r²SCAN+rVV10", "the_first_calculation_was_run_in": "r²SCAN+rVV10", "as_run": ["VASP calculated the response to a field from finite fields, and the vibrations at Γ from displacements in r²SCAN+rVV10, for the crystal as our DFT code relaxed it."], "by_quantity": ["birefringence: r²SCAN+rVV10, of the electrons alone, at long wavelengths; in size", "refractive index: r²SCAN+rVV10, of the electrons alone, at long wavelengths"], "the_first_calculation_in_general": "Perturbation theory gives the electronic permittivity and, except in most magnets, the Born charges. Where it can't take the ground state's functional, another stands in. Harmonic vibrations give the ions' part. Against measurements, r²SCAN's electronic permittivity was typically 5% off (HSE06's 2%), at worst 31% high or 66% low, and the top frequency 3%. Across 120 crystals, r²SCAN's static permittivity was typically 4% off below 20, and 21% above. Our DFT code gives the electrons' response and force constants. A repeat uses VASP. Our own scripts take slopes where runs give only forces or Berry phases, impose symmetry and sum rules, find the modes, and apply Gonze and Lee's formulas.", "caveats": ["VASP's response to a field is on a fixed k-mesh, and unlike our DFT code's has no test of its own error."]}, "notes": ["VASP calculated the response to a field from finite fields, and the vibrations at Γ from displacements in r²SCAN+rVV10, for the crystal as our DFT code relaxed it.", "VASP's response to a field is on a fixed k-mesh, and unlike our DFT code's has no test of its own error. We set its finite fields up to 2.5 times as strong as those from which VASP warns of tunnelling."], "structure": {"cell": {"a": 6.017}, "sites": [["Sr", "4a", 0, 0, 0], ["S", "4b", 0.5, 0.5, 0.5]], "relaxed_in": "r²SCAN+rVV10", "starting_structure": "a measured one from the Crystallography Open Database"}, "values": {"electronic_permittivity": 4.32, "static_permittivity": 10.2, "refractive_index": 2.077, "birefringence": 0, "lowest_optical_vibration_at_Γ_in_cm⁻¹": 190, "highest_vibration_at_Γ_without_the_longitudinal_shift_in_cm⁻¹": 190, "highest_vibration_at_Γ_with_the_longitudinal_shift_in_cm⁻¹": 293}, "notes_on_the_results": {"notes": ["Electronic permittivity ε∞, with the ions held: 4.32. Well below the gap and above the vibrations, the mean gives a refractive index of 2.077.", "Born charges in e, as means over directions: Sr +2.36, S −2.36.", "Static permittivity, with the ions free and the cell held: 10.2. The ions' part comes from the vibration at 190 cm⁻¹, whose kinetic energy is 73% S and 27% Sr.", "Optical vibrations at Γ, without the longitudinal shift, in cm⁻¹: 190* (×3). Those marked * are infrared-active. With the field that a long polar wave brings, the highest frequency in any direction is 293 cm⁻¹."]}, "run_times": {"this_calculation": ["VASP, r²SCAN+rVV10 finite-field permittivity and Born charges with their ground state (2 atoms, 6×6×6 k-mesh): 8.0 min on 16 vCPUs (AMD EPYC).", "VASP, r²SCAN+rVV10 forces in one displaced cell for Γ phonons, 2 runs (2 atoms, 6×6×6 k-mesh): 29 s each on 16 vCPUs.", "Together these used 2.4 vCPU-hours."]}}